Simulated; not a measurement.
{"formula": "Ho2S3", "space_group": "Pnma", "property": "effective masses", "method": {"name": "r²SCAN without spin–orbit coupling or phonons, as the bare bands' conductivity masses, averaged over each edge's carriers at 300 K", "program": "Our DFT code and BoltzTraP2 26.3.1", "known_error": "We have no test with 4f electrons in the core, and in our tests against HSE06 with spin–orbit coupling, r²SCAN's mean masses were 8% off for the electrons of 12 semiconductors and 13% off for the holes of nine, which were mostly too light."}, "notes": ["A carrier's mass is the harmonic mean over directions.", "The distance to the next band is the least at one k-point, among the states within 0.1 eV of the edge.", "Real 4f levels, which are left out, can lie within the gap, and then take the place of a band edge.", "The remaining notes are on the crystal's structure and ground state.", "A real form can lie above another if it is made at high pressure or temperature. DFT can also misrank two forms, as r²SCAN puts rutile above anatase, and hcp Co above bcc.", "Ho is calculated as trivalent, with its 4f electrons held in the core, so their moment and levels are left out. Its PAW file is pslibrary's, regenerated with an added f projector that was set by agreement with VASP."], "caution": "The crystal's structure or ground state is in some doubt; see the notes after the results.", "structure": {"cell": {"a": 10.563, "b": 3.839, "c": 10.436}, "sites": [["Ho", "4c", 0.0103, 0.25, 0.1867], ["Ho", "4c", 0.1918, 0.25, 0.5039], ["S", "4c", 0.119, 0.25, 0.9443], ["S", "4c", 0.273, 0.25, 0.1949], ["S", "4c", 0.4539, 0.25, 0.873]], "relaxed_in": "r²SCAN", "starting_structure": "a calculated one from the Materials Project"}, "values": {"electron_mass_mₑ": 0.45, "electron_masses_by_direction_mₑ": {"along b": 0.36, "along c": 0.48, "along a": 0.57}, "electron_density_of_states_mass_mₑ": 0.45, "effective_density_of_conduction_states_at_300_K_per_cm3": 7.7e+18, "conduction_bottom_at": "Γ", "distance_to_the_next_conduction_band_eV": 0.9, "hole_mass_mₑ": 0.75, "hole_masses_by_direction_mₑ": {"along c": 0.44, "along a": 0.86, "along b": 1.8}, "hole_density_of_states_mass_mₑ": 0.82, "effective_density_of_valence_states_at_300_K_per_cm3": 1.9e+19, "valence_top_at": "Γ", "distance_to_the_next_valence_band_eV": 0.23}, "ground_state": {"method": "r²SCAN", "program": "our DFT code", "energy_above_hull_meV_per_atom": 14, "magnetic_order_without_4f_moments": "none"}, "notes_on_the_results": {"notes": ["The remaining notes are on the crystal's structure and ground state.", "The crystal lies 14 meV per atom above another structure of this formula, one built by analogy with a form of Tm₂S₃, in space group Ia-3.", "At its size, the gap in r²SCAN is typically 20 to 40% too narrow, by our tests, and can be under half the real one."]}, "run_times": {"this_property": ["Our DFT code, r²SCAN single point with band energies, 6 runs (20 atoms, 72 k-points): from 14 s (bands at 32 k-points) to 29 s (bands at 320 k-points) on 16 vCPUs (AMD EPYC), summing to 2.2 min.", "BoltzTraP2, band interpolation and Boltzmann transport (20 atoms, 5 bands, 454 irreducible k-points): 8 s on 4 vCPUs (AMD EPYC).", "Together these used 35 vCPU-minutes."]}}